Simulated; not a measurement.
{"formula": "Rh2Zn", "space_group": "C2/m", "property": "plasma frequency and Fermi velocity", "method": {"name": "r²SCAN", "program": "The DFT code and BoltzTraP2 26.3.1", "known_error": "In our tests on 28 metals, its plasma frequencies missed the measured ones by 13% in the median and were mostly too high, most of all in the magnets Fe and FeSn, at 1.7 and 2.6 times the measured."}, "notes": ["BoltzTraP2 interpolated the bands from 1926 irreducible k-points. The sums over the Fermi surface are at 300 K, without spin–orbit coupling. The plasma frequency is Drude's, unscreened. All electrons are taken to have one mean free path λ, which isn't calculated. Correlations that make electrons heavier are left out."], "values": {"plasma_frequency_eV": 4.15, "rms_fermi_velocity_1e5_m_per_s": 3.26, "resistivity_times_mean_free_path_1e-16_ohm_m2": 10.7, "lowest_plasma_frequency_eV": 2.68, "highest_plasma_frequency_eV": 5.35, "resistivity_times_mean_free_path_along_best_axis_1e-16_ohm_m2": 6.68, "resistivity_times_mean_free_path_along_worst_axis_1e-16_ohm_m2": 24.0}, "structure": {"cell": {"a": 9.724, "b": 2.728, "c": 6.399, "beta": 105.76}, "sites": [["Rh", "4i", 0.1392, 0, 0.0195], ["Rh", "4i", 0.1938, 0, 0.635], ["Zn", "4i", 0.4712, 0, 0.6961]], "relaxed_in": "r²SCAN", "starting_structure": "a calculated one from the Alexandria database"}, "ground_state": {"method": "r²SCAN", "program": "dft", "energy_above_hull_meV_per_atom": 75, "magnetic_order": "none"}, "notes_on_the_results": {"notes": ["The plasma frequency is 5.35 eV along b, 3.99 at 16° from the normal to the ab plane and 2.68 at 16° from a, with a root mean square of 4.15. On their own k-mesh, these sums have 0.84 states per eV and atom at the Fermi level.", "The resistivity times λ is 6.68 × 10⁻¹⁶ Ω m² along b, 11.3 at 19° from the normal to the ab plane and 24.0 at 19° from a, with a harmonic mean of 10.7."]}, "run_times": {"this_property": ["r²SCAN single point with band energies (6 atoms, 576 k-points, bands at 262 k-points): 29 s on 4 vCPUs (Intel Xeon).", "r²SCAN single point with band energies, 5 runs (6 atoms, 576 k-points): from 5 s (bands at 320 k-points) to 16 s (bands at 760 k-points) on 16 vCPUs, summing to 44 s.", "BoltzTraP2, band interpolation and Boltzmann transport, 3 runs (6 atoms, 8 bands): from 4 s (262 irreducible k-points) to 15 s (1,926 irreducible k-points) on 4 vCPUs (AMD EPYC), summing to 25 s.", "Together these used 15 vCPU-minutes."]}}